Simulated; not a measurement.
{"formula": "SrZr4(PO4)6", "space_group": "R-3", "property": "Bader charges", "method": {"name": "r²SCAN, with Bader's analysis of the density", "program": "our DFT code", "known_error": "In our tests on over 100 crystals, our DFT code's and VASP's mean charges of an element differed by 0.01 e in the median, and by about 0.3 e at most, in perchlorates, where our DFT code's match a calculation with all the electrons."}, "notes": ["A Bader charge is not an oxidation state: in a salt it's usually smaller, and in an alloy it also counts how the atoms share the space.", "Our own script averages the atoms' charges, and gives any maximum of the density on a bond between two like atoms of a non-metal or metalloid to those atoms.", "The remaining notes are on the crystal's structure and ground state.", "The gap in r²SCAN is typically 20 to 30% too narrow, by our tests."], "values": {"mean_charges_e": {"Sr": 1.74, "Zr": 2.82, "P": 3.91, "O": -1.52}, "mean_basin_volumes_Å3": {"Sr": 19.2, "Zr": 10.1, "P": 2.7, "O": 17.0}}, "structure": {"cell": {"a": 8.737, "c": 23.458}, "sites": [["Sr", "3a", 0, 0, 0], ["Zr", "6c", 0, 0, 0.1495], ["Zr", "6c", 0, 0, 0.3559], ["P", "18f", 0.0083, 0.2907, 0.7476], ["O", "18f", 0.0026, 0.1823, 0.088], ["O", "18f", 0.0034, 0.8085, 0.1972], ["O", "18f", 0.057, 0.2202, 0.4029], ["O", "18f", 0.0654, 0.2187, 0.6975]], "relaxed_in": "r²SCAN", "starting_structure": "a calculated one from the Materials Project"}, "ground_state": {"method": "r²SCAN", "program": "our DFT code", "energy_above_hull_meV_per_atom": 0, "magnetic_order": "none"}, "notes_on_the_results": {"notes": ["The basins leave out 6% of the cell, where the density is under 0.001 electrons per bohr³."]}, "run_times": {"this_property": ["Our DFT code, r²SCAN single point with Bader charges (35 atoms, 98 k-points): 28 s on 16 vCPUs (AMD EPYC)."]}}